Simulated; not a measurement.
{"reaction": "[Fe(CN)₆]³⁻ + e⁻ ⇌ [Fe(CN)₆]⁴⁻", "what": "Reduction of Fe(III) with 6 × cyanide, at a net charge of −3, to Fe(II), with no proton", "ligand": {"name": "cyanide", "as_a_neutral_molecule": "HCN", "SMILES_without_its_movable_protons,_and_with_its_donors_numbered": "[C-:1]#[N:2]"}, "about": "An equilibrium in water at 25 °C and infinite dilution, of the sort that decides what wet etches, cleans and polishes dissolve and keep in solution. A complex here has one central atom, and is given in its lowest form found, with whatever number of bound waters that has. Ions and ligands are crossed to fill series, so many of these species would really precipitate, polymerise or react further, or form too slowly to be seen, and none of that is considered.", "series": ["Reduction of M(III) with 6 × cyanide, at a net charge of −3, to M(II), with no proton", "Reduction of Fe(III) with 6 × L, at a net charge of −3, to Fe(II), with no proton", "Reduction of Fe(III) with n × cyanide, at a net charge of +3 − n, to Fe(II), with no proton", "Reduction of Fe(III) with 6 × cyanide, at a net charge of q, to Fe(II), with no proton"], "method": {"solvent": "There are two models of the water, both inside a continuum. The fuller one gives each solute 12 explicit outer waters, beyond any that are bound to its centre. The other has no outer waters. The continuum has no hydrogen bonds, and hydrates small or highly charged ions too weakly, so without outer waters a reaction that neutralises charge is often too favourable by many powers of ten.", "structures": "The learned potential OrbMol-v2, with a cheap continuum and corrections from DFT, searched the number of bound waters, the donors, the protons' places, the shape and the conformation. The lowest forms were then relaxed in B3LYP-D4 by PySCF, in C-PCM water with SMD's radii, with def2-SVP on H to F, def2-TZVP on heavier atoms (less the main groups' f functions), and diffuse functions on N, chalcogens and halogens. They were ranked by their free energy in ωB97M-V, the main method, less 8 kJ/mol for each bound water, which is our estimate of its gain from outer waters. The lowest was given outer waters, as were any close second and any likely form with one or two more bound waters, which may last only among outer ones. The lowest of those was then taken, by that method and the potential's vibrations, or by DFT's own where those were in doubt. It's used in every method. The model with no outer waters uses the form from which that cluster was begun, which needn't be its own lowest. Except under its clusters, a species is described below as it is with no outer waters.", "outer_waters": "The learned potential searched about 250 arrangements of the outer waters on that form, and B3LYP-D4 relaxed the whole of the likeliest cluster in which the solute keeps its protons and ligands. Its vibrations are from one-sided differences of DFT's forces, less the potential's estimate of their anharmonic error. A solute X has the chemical potential of X(H₂O)₁₂, less that of (H₂O)₁₂ at a twelfth of the liquid's concentration. One minimum so stands for the liquid's many arrangements. Bound waters may come off as it relaxes, which leaves more than 12 outer ones, and those further ones are subtracted at water's own chemical potential. The solute's conformation isn't searched again among the waters, so it may keep an inner hydrogen bond that they would really open. A free ligand, or an ion with only water's ligands, usually has the mean of two or three independent searches. Any CCSD(T) value with outer waters is ωB97M-V's, plus what CCSD(T) changes in the reaction without them, in which each proton is for this counted as H₃O⁺ less H₂O. There is none if a species has another form among the waters.", "free_energies": "All methods share the terms for nuclear motion: a rigid rotor with B3LYP-D4's unscaled harmonic vibrations, from differences of its forces, with Grimme's free-rotor entropy for modes under about 100 cm⁻¹. Small imaginary wavenumbers, which waters' nearly free turns often give, count as real. The terms include the spin's multiplicity and the symmetry number, which for a complex and its clusters is that of its donors on the nearest ideal polyhedron, halved if it's chiral and its ligand isn't. A linear complex has the whole molecule's, if that is larger. Other forms, conformers and orbital degeneracy aren't counted. Solutes are at 1 mol/L, and water is the pure liquid.", "stand_ins": "So it searched again, with a closed-shell element standing in for the centre, for the forms and outer waters of [Fe(CN)₆]³⁻, and for the forms and outer waters of [Fe(CN)₆]⁴⁻. DFT relaxed both results with the real element, and the second was taken if it was clearly lower or a new form.", "energies": "Final energies are single points by PySCF, in the def2-TZVPD basis with density fitting, in SMD's continuum of water at 25 °C, with SMD18's radii for Br and I and at least 2 Å for each metal. Elements past Kr have def2's scalar-relativistic core potentials, and there is no other relativity, no spin–orbit coupling and no counterpoise correction. The second continuum is C-PCM, with 1.2 times the van der Waals radii (1.32 Å for H, and at least 2.4 Å for metals) and no surface tensions. The values in a vacuum are on the same structures. There most ions with two or more negative charges don't bind their last electrons, which only the basis holds in. Open shells are unrestricted. Several fillings of the centre's open shell were tried where its levels lie close.", "water": "With outer waters, a water molecule's chemical potential is the step from (H₂O)₁₂ to (H₂O)₁₃, by the means of about 16 searches of each. Without them, it's that of one molecule in the continuum, at 55.34 mol/L.", "protons": "With outer waters, the proton's chemical potential is calculated, as the step from (H₂O)₁₂ to H⁺(H₂O)₁₂. Without them it isn't calculated: its hydration free energy is −1112.5 kJ/mol, which Tissandier and colleagues derived from measurements (as given by Kelly, Cramer and Truhlar, J. Phys. Chem. B 111, 408).", "electrons": "The electron is at the standard hydrogen electrode, with H₂ gas at 1 bar calculated in the same method.", "properties": "Charges, spins and Wiberg's bond orders are of ωB97M-V's orbitals in SMD, in intrinsic atomic orbitals that are built on the free atoms' Hartree–Fock orbitals. The frontier levels are that calculation's too, where the lowest empty one is often a diffuse state, and the dipole is about the centre of mass.", "tests": "Of 464 species that were searched again with twice the starts, 13 came out over 14 kJ/mol lower with outer waters, which is 2.5 powers of ten in a constant, and 13 as much higher. The largest fall was 25 kJ/mol. Of 925 searches of outer waters on ions that had several, 1 ended over 25 kJ/mol above their middle one, or the lower of two. Such a stray is left out, but wouldn't be noticed in a complex with a ligand, which nearly always has only one. In 189 reactions with no outer waters, ωB97M-V/def2-QZVPPD was 2.9 kJ/mol from the main method on average (4.2% of their free energies' mean size). In 189 reactions with no outer waters, ωB97M-V by Psi4 was 0.9 kJ/mol from the main method on average (1.3% of their free energies' mean size).", "runs": "The runs below include those on rival forms, whose warnings needn't apply to the forms that are used."}, "results": [{"model": "with 12 outer waters", "equation": "[Fe(CN)₆]³⁻ + e⁻ ⇌ [Fe(CN)₆]⁴⁻", "known_error": "Against 76 potentials that were measured, or follow from measured constants, ωB97M-V's values with 12 outer waters were 0.20 V off on average (34% of their mean size), with a mean error of +0.12. The other methods' average misses were: PBE0-D3(BJ) 0.19, r²SCAN-D4 0.31, CCSD(T) 0.08 (on 12). Between like-charged cases that differ only in the ion or the ligand, the 104 changes were off by 35% of their measured mean size, and 96% of the 83 of 0.2 V or more had the right sign. Within one oxidation state, the 46 changes were off by 14% of their measured mean size, and 100% of the 35 of 0.2 V or more had the right sign. The check of ωB97M-V, whose marks were 0.3 V, 50% and 85%, was passed. For the 5 with this ion, the mean error was +0.23, with a standard deviation of 0.18. Too few have this case's charges or this ligand to give an error for those.", "scatter": "Independent searches of one solute's outer waters scatter by about 6 kJ/mol, which here is a standard deviation of about 0.08 in the value.", "standard potential against the hydrogen electrode, in V": {"ωB97M-V": 0.33, "PBE0-D3(BJ)": 0.44, "r²SCAN-D4": 0.62}, "agreement": "The 3 methods agree in sign, and span 0.29, or 88% of ωB97M-V's value. They share the structures and the model of the water, whose errors aren't in that spread."}, {"model": "with no outer waters", "equation": "[Fe(CN)₆]³⁻ + e⁻ ⇌ [Fe(CN)₆]⁴⁻", "known_error": "Against 76 potentials that were measured, or follow from measured constants, ωB97M-V's values with no outer waters were 0.47 V off on average (83% of their mean size), with a mean error of +0.43. The other methods' average misses were: PBE0-D3(BJ) 0.36, r²SCAN-D4 0.27, LC-ωPBE-D3(BJ) 0.44, CCSD(T) 0.29 (on 12). Between like-charged cases that differ only in the ion or the ligand, the 104 changes were off by 29% of their measured mean size, and 99% of the 83 of 0.2 V or more had the right sign. Within one oxidation state, the 46 changes were off by 18% of their measured mean size, and 100% of the 35 of 0.2 V or more had the right sign. The check of ωB97M-V, whose marks were 0.3 V, 50% and 85%, was missed. For the 5 with this ion, the mean error was +0.36, with a standard deviation of 0.45. Too few have this case's charges or this ligand to give an error for those.", "standard potential against the hydrogen electrode, in V": {"ωB97M-V": 0.02, "PBE0-D3(BJ)": -0.2, "r²SCAN-D4": -0.02, "LC-ωPBE-D3(BJ)": -0.16}, "agreement": "The 4 methods differ in sign, and span 0.22. They share the structures and the model of the water, whose errors aren't in that spread.", "in_another_continuum": {"ωB97M-V in C-PCM": -0.1}}], "free_energy's_parts_kJ_per_mol, with H₂ as the reductant": {"ωB97M-V energy in a vacuum": 2301.7, "ωB97M-V SMD solvation": -1177.2, "the protons' cited hydration": -1112.5, "B3LYP-D4 nuclear motion, with spin and symmetry": -13.5, "total with no outer waters": -1.5, "ωB97M-V change to the model with outer waters": -30.4, "total with 12 outer waters": -31.9}, "species": [{"species": "[Fe(CN)₆]³⁻", "spin": "doublet", "spins_tried": ["sextet", "doublet"], "ωB97M-V_⟨S²⟩": 0.763, "coordination_number": 6, "shape": "octahedral", "bonds_to_the_centre": [{"donor": "C of CN", "B3LYP-D4_lengths_Å": [1.96, 1.96, 1.961, 1.961, 1.961, 1.961], "ωB97M-V_bond_orders": [0.48, 0.48, 0.47, 0.47, 0.47, 0.47]}], "ωB97M-V_charges_e": {"Fe": 0.92, "CN, on average": -0.65}, "ωB97M-V_spin_on_the_centre": 1.08, "ωB97M-V_levels_eV": {"highest filled": -9.612, "lowest empty": -0.726}, "ωB97M-V_dipole_D": 0.0, "ωB97M-V_SMD_solvation_energy_kJ_per_mol": -1399.9, "B3LYP-D4_zero_point_energy_kJ_per_mol": 128.9, "symmetry_number": 24, "searched": {"relaxations by the learned potential": 4576, "constitutions ranked by DFT": 75, "forms that DFT began to relax": 29}, "B3LYP-D4_harmonic_wavenumbers_cm⁻¹": "77 78 90 96 97 98 109 116 116 317 318 324 359 359 360 367 368 382 408 409 446 447 448 456 475 546 546 2219 2220 2220 2221 2221 2235", "B3LYP-D4_atoms_Å": "Fe 0.000 0.000 0.000; C -0.367 1.780 0.738; N -0.590 2.843 1.172; C 0.367 -1.780 -0.737; N 0.590 -2.843 -1.171; C 0.341 0.747 -1.781; N 0.539 1.195 -2.843; C -0.341 -0.746 1.781; N -0.538 -1.195 2.844; C 1.894 0.285 0.417; N 3.025 0.448 0.669; C -1.895 -0.284 -0.416; N -3.025 -0.448 -0.668", "its_clusters_with_outer_waters": [{"hydrogen_bonds_given_to_the_outer_waters": 0, "hydrogen_bonds_taken_from_them": 10, "ωB97M-V_charge_on_them_e": -0.56, "B3LYP-D4_bonds_to_the_centre_Å": {"C of CN": [1.95, 1.951, 1.953, 1.954, 1.956, 1.956]}, "ωB97M-V_chemical_potential_less_that_with_no_outer_waters_kJ_per_mol": -16.9}], "the_first_cluster's_B3LYP-D4_atoms_Å": "Fe 0.000 0.000 0.000; C -0.549 1.710 0.775; N -0.883 2.728 1.239; C 0.553 -1.698 -0.793; N 0.892 -2.693 -1.302; C 0.446 0.944 -1.647; N 0.720 1.479 -2.649; C -0.426 -0.964 1.641; N -0.662 -1.540 2.630; C 1.781 0.291 0.745; N 2.844 0.444 1.207; C -1.789 -0.297 -0.733; N -2.858 -0.471 -1.168; O 1.364 -2.180 4.610; H 1.254 -1.553 5.341; H 0.639 -1.960 3.986; O 0.849 -0.077 -5.111; H 0.790 0.492 -4.314; H 0.105 0.203 -5.666; O -1.661 5.176 2.391; H -1.386 4.307 2.012; H -1.641 5.042 3.350; O 0.501 -2.700 -4.268; H 0.576 -2.672 -3.294; H 0.618 -1.765 -4.559; O 5.257 1.637 2.300; H 5.440 1.061 3.074; H 4.448 1.248 1.904; O 2.479 -5.000 -2.074; H 2.549 -4.876 -3.046; H 1.933 -4.241 -1.781; O 5.609 -0.193 4.438; H 4.882 -0.758 4.069; H 5.251 0.170 5.262; O -2.179 -2.972 4.604; H -1.653 -2.485 3.932; H -1.519 -3.282 5.243; O -5.421 -0.826 -2.274; H -4.518 -0.729 -1.887; H -5.508 -1.772 -2.461; O 3.674 -1.639 3.172; H 2.858 -1.823 3.695; H 3.395 -0.991 2.496; O 2.488 -4.467 -4.860; H 3.287 -3.979 -5.112; H 1.794 -3.771 -4.727; O 1.540 3.491 -4.514; H 1.747 3.007 -5.327; H 1.261 2.793 -3.881"}, {"species": "[Fe(CN)₆]⁴⁻", "spin": "singlet", "spins_tried": ["quintet", "singlet"], "coordination_number": 6, "shape": "octahedral", "bonds_to_the_centre": [{"donor": "C of CN", "B3LYP-D4_lengths_Å": [1.946, 1.946, 1.946, 1.946, 1.946, 1.946], "ωB97M-V_bond_orders": [0.5, 0.5, 0.5, 0.5, 0.5, 0.5]}], "ωB97M-V_charges_e": {"Fe": 0.57, "CN, on average": -0.76}, "ωB97M-V_levels_eV": {"highest filled": -7.796, "lowest empty": 1.385}, "ωB97M-V_dipole_D": 0.0, "ωB97M-V_SMD_solvation_energy_kJ_per_mol": -2577.2, "B3LYP-D4_zero_point_energy_kJ_per_mol": 129.1, "symmetry_number": 24, "searched": {"relaxations by the learned potential": 4224, "constitutions ranked by DFT": 61, "forms that DFT began to relax": 30}, "B3LYP-D4_harmonic_wavenumbers_cm⁻¹": "82 84 84 96 98 100 113 114 114 337 339 341 343 346 346 378 379 380 473 474 475 500 500 503 569 570 570 2135 2135 2136 2143 2143 2180", "B3LYP-D4_atoms_Å": "Fe 0.000 0.000 0.000; C -0.016 1.463 -1.284; N -0.027 2.348 -2.061; C 0.618 1.222 1.383; N 0.993 1.963 2.219; C -1.846 0.397 0.473; N -2.963 0.638 0.758; C 0.017 -1.463 1.284; N 0.027 -2.348 2.061; C 1.845 -0.397 -0.473; N 2.963 -0.638 -0.758; C -0.617 -1.222 -1.383; N -0.993 -1.963 -2.219", "its_clusters_with_outer_waters": [{"hydrogen_bonds_given_to_the_outer_waters": 0, "hydrogen_bonds_taken_from_them": 11, "ωB97M-V_charge_on_them_e": -0.76, "B3LYP-D4_bonds_to_the_centre_Å": {"C of CN": [1.926, 1.927, 1.928, 1.93, 1.931, 1.94]}, "ωB97M-V_chemical_potential_less_that_with_no_outer_waters_kJ_per_mol": -54.3}], "the_first_cluster's_B3LYP-D4_atoms_Å": "Fe 0.000 0.000 0.000; C 0.035 1.537 -1.166; N 0.056 2.473 -1.879; C 0.878 1.011 1.388; N 1.440 1.589 2.244; C -1.723 0.533 0.690; N -2.765 0.827 1.149; C -0.041 -1.515 1.188; N -0.066 -2.407 1.957; C 1.730 -0.551 -0.647; N 2.800 -0.885 -1.006; C -0.868 -1.038 -1.391; N -1.391 -1.666 -2.234; O 2.608 3.231 4.170; H 3.360 2.721 4.506; H 2.197 2.644 3.487; O -1.805 -2.571 4.144; H -1.246 -2.571 4.936; H -1.166 -2.576 3.388; O 4.900 -1.705 -2.675; H 4.164 -1.413 -2.083; H 5.690 -1.652 -2.119; O 0.706 3.075 -4.572; H 0.938 4.015 -4.568; H 0.482 2.876 -3.632; O -3.084 -0.113 3.903; H -2.627 -0.985 3.980; H -2.918 0.187 2.984; O -5.802 -0.168 3.932; H -4.812 -0.186 4.000; H -6.092 0.410 4.654; O -0.421 5.261 -1.917; H -0.261 4.287 -1.915; H -0.735 5.450 -2.814; O 2.090 -2.571 3.899; H 2.598 -1.754 3.686; H 1.356 -2.569 3.249; O 4.881 -1.021 0.939; H 4.181 -1.003 0.245; H 5.128 -1.956 1.012; O -2.618 -3.184 -4.182; H -2.191 -2.642 -3.465; H -3.379 -3.603 -3.754; O -5.558 1.211 1.453; H -5.737 0.759 2.305; H -4.585 1.102 1.330; O 3.516 -0.258 3.245; H 2.831 0.364 2.924; H 4.015 -0.515 2.433"}], "run_times": ["a search by a learned potential (OrbMol-v2, with a cheap continuum), with single points by B3LYP-D4 in C-PCM water in PySCF, 5 runs (16 atoms): 141 to 230 s each on 16 vCPUs (AMD EPYC, Intel Xeon).", "relaxation of the likeliest forms by B3LYP-D4 in C-PCM water, in PySCF, 11 runs (13 atoms): 183 to 2,178 s each on 8 vCPUs (AMD EPYC, Intel Xeon).", "a search by a learned potential (OrbMol-v2, with a cheap continuum), with single points and forces by B3LYP-D4 in C-PCM water in PySCF, 8 runs (16 atoms): 161 to 271 s each on 16 vCPUs (AMD EPYC, Intel Xeon).", "a search by a learned potential (OrbMol-v2, with a cheap continuum and a closed-shell stand-in for the centre), with single points by B3LYP-D4 in C-PCM water in PySCF, 4 runs (16 atoms): 151 to 327 s each on 16 vCPUs (AMD EPYC, Intel Xeon).", "a search by a learned potential (OrbMol-v2, with a cheap continuum and a closed-shell stand-in for the centre), with single points and forces by B3LYP-D4 in C-PCM water in PySCF, 8 runs (16 atoms): 143 to 774 s each on 16 vCPUs (AMD EPYC, Intel Xeon).", "a search by a learned potential (OrbMol-v2, with a cheap continuum), with single points by B3LYP-D4 in C-PCM water in PySCF (3 atoms): 18 s on 8 vCPUs (AMD EPYC).", "relaxation of the likeliest forms by B3LYP-D4 in C-PCM water, in PySCF (3 atoms): 17 s on 4 vCPUs (AMD EPYC).", "vibrations by B3LYP-D4 in C-PCM water, in PySCF, 2 runs (2 to 3 atoms): 5 to 7 s each on 4 vCPUs (AMD EPYC).", "def2-TZVPD single points in PySCF, in four functionals in SMD water, and in ωB97M-V also in C-PCM and a vacuum, 24 runs (2 to 13 atoms): 5 to 1,560 s each on 4 vCPUs (AMD EPYC, Intel Xeon).", "vibrations by B3LYP-D4 in C-PCM water, in PySCF, 3 runs (13 atoms): 308 to 688 s each on 16 vCPUs (AMD EPYC, Intel Xeon).", "a search of outer waters by a learned potential (OrbMol-v2, with a cheap continuum), 2 runs (49 atoms): 750 to 765 s each on 32 vCPUs (AMD EPYC).", "relaxation with outer waters by B3LYP-D4 in C-PCM water, in PySCF, 4 runs (49 atoms): 1,814 to 5,179 s each on 16 vCPUs (AMD EPYC).", "a search of outer waters by a learned potential (OrbMol-v2, with a cheap continuum), with a closed-shell stand-in for the centre, 2 runs (49 atoms): 1,053 to 1,367 s each on 32 vCPUs (AMD EPYC).", "vibrations with outer waters by B3LYP-D4 in C-PCM water, in PySCF, 5 runs (49 atoms): 2,012 to 3,782 s each on 32 vCPUs (AMD EPYC, Intel Xeon).", "def2-TZVPD single points in PySCF, in three functionals in SMD water, 2 runs (49 atoms): 950 to 1,437 s each on 32 vCPUs (AMD EPYC, Intel Xeon).", "relaxation by B3LYP-D4 in C-PCM water, in PySCF (2 atoms): 17 s on 4 vCPUs (AMD EPYC)."]}